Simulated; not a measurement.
{"step": "SiH2Cl2* → SiH2Cl* + Cl*", "face": "Rh(111)", "about": "Part of a network of reactions for the thermal atomic layer deposition of Rh on itself. The slab was cut from the crystal at rev-vdW-DF2's lattice (a = 3.811 Å), and is 6.6 Å thick, with its lowest 50% of atoms held. In rev-vdW-DF2's tests of this slab with Cl, CO and an adatom, a finer k-mesh than the energies' moved an energy of adsorption by up to 0.01 eV (0.6%), a wider cell (where the site was the same) by 0.04 eV (2.1%), and more held layers by 0.06 eV (3.0%), where the percentages are of those energies' mean size. The clean slab has no moment in rev-vdW-DF2, but r²SCAN+rVV10 has a magnetic state that is 3 meV an atom lower, which isn't used.", "method": "Plane-wave PAW DFT in our DFT code. rev-vdW-DF2 made the structures and vibrations, from starts that learned potentials proposed, and r²SCAN+rVV10, optB88-vdW and RPBE are single points on those structures. optB88-vdW is close kin to rev-vdW-DF2, so their agreement shows little, and RPBE has no dispersion, so it binds large fragments too weakly. A star marks what is adsorbed. Each fragment is alone in its cell on a clean face, where a film that grows is crowded and rough. Energies are electronic, with no zero-point energy unless they say so. The slab is Rh64, with its lowest 32 atoms held, in a cell of 1.01 nm² by 25 Å, with a dipole correction. Its k-mesh is 2×2 shifted for structures and 3×3 shifted for energies, which are extrapolated from a Gaussian smearing of 0.2 eV. Each energy had a search for lower electronic states. rev-vdW-DF2's also tested for a magnet, and the other methods have spin only where it found one. Wavenumbers are with the slab held still, so by the reduced mass the stretch of a bond to one of its atoms is too low, by up to about half where that atom is much the lighter. Reactants and products are each at their lowest found, and apart, from runs that aren't among those timed here. For a metal complex that any cycle doses, a whole silane, H2, O2, O3 and N2O, that is only among the forms in which it lands from the gas. Free molecules and solids were relaxed in rev-vdW-DF2 too, in cells and meshes of their own, and each method has one cutoff for them and the slab. Atoms count as bonded within 1.22 times the sum of their covalent radii plus 0.1 Å, and hollows of different stacking aren't told apart.", "search": "The learned potential PET-MAD began 18 scans and 40 guesses with the bonds half made, and refined the lowest, which it also tried at 24 other places. Another learned potential climbed from 32 copies of the lowest tops. DFT tried 2 of the lowest paths, and a lower one may exist. Moves between sites and conformers are taken to be faster than the step. One calculator jumped between all these structures, which is the likely cause of any warning on its trajectory's energy.", "known_errors": ["Against 15 barriers of small molecules on Ru, Rh, Ir and NiAl, derived from measurements (three are those of functionals that match molecular beams, one of them RPBE), the mean absolute error was 0.41 eV (46% of the mean size) in rev-vdW-DF2, 0.50 (55%) in r²SCAN+rVV10, 0.35 (39%) in optB88-vdW and 0.16 (18%) in RPBE. On average rev-vdW-DF2 put the 7 from the gas 0.56 eV (77%) too low, the 5 splittings on the surface 0.29 eV (31%) too low and the 3 recombinations 0.28 eV (22%) too high. In rev-vdW-DF2, 29 differences between them of over 0.2 eV (0.87 on average) were 58% off, and 86% had the right sign. So rev-vdW-DF2 missed our pass mark (0.2 eV and 25%, with differences under 50% off and 85% right in sign). RPBE met it. Trends between faces are barely tested. No measured case had a halogen, a precursor or a large ligand, or was on Mo or a silicide.", "A random 162 steps were searched again on PET-MAD alone, about three times as hard and from another seed. In rev-vdW-DF2 its top was over 0.1 eV lower (about 14% of a typical barrier) in 24, and that much higher in 11. Only 10 of the lower ones were converged saddles that lead to the products, and those were at most 0.5 eV lower.", "As a test of the program alone, VASP made r²SCAN+rVV10 single points on the same structures for 1099 steps of smaller fragments without spin. Its barriers differed from our DFT code's by a mean 0.004 eV (0.6% of their mean size), and by at most 0.03."], "outcome": "On the lowest proposed path DFT couldn't converge this step's saddle, so the barrier is only an estimate, which may be too high or too low. The top is no stationary point: DFT relaxed it with its reacting coordinates held where PET-MAD's path was highest, and with springs on any other bond within the adsorbate that was about to part. ", "in_rev-vdW-DF2": {"apart": {"Cl*": "Cl to 3 Rh", "SiH2Cl*": "Si to 1 Rh; Cl to 1 Rh"}, "at_the_top": {"bonds_to_the_slab_Å": {"Cl1–Rh(s)": [2.78]}, "own_bonds_Å": {"Cl1–Si2": 2.08, "Si2–H3": 1.48, "Si2–H4": 1.48, "Si2–Cl5": 2.05}, "bader_charge_e": 0.02, "bader_charges_e": {"Cl1": -0.73, "Si2": 2.73, "H3": -0.62, "H4": -0.62, "Cl5": -0.73}, "work_function_eV": {"clean": 5.43, "with_it": 4.44}, "d_band_centre_of_the_bonded_atoms_when_clean_eV": -1.77, "largest_move_of_a_slab_atom_Å": 0.04, "wavenumbers_cm-1": "63i 24 29 37 48 53 181 477 532 563 667 799 919 2193 2216", "structure_Å": "Cl1 0.00 0.00 2.80; Si2 0.89 1.44 4.01; H3 1.97 0.79 4.78; H4 -0.17 2.04 4.85; Cl5 1.71 2.91 2.85; Rh(s) 0.22 0.25 0.04"}}, "notes": ["SiH2Cl2* has no energy, as it relaxed to SiHCl* + Cl* + H*."], "doubts": ["Some of these results are doubtful; see the notes after them."], "notes_on_the_results": {"doubts": ["On PET-MAD the molecule broke as it landed in 89 of 112 tries, so it probably also has a faster way to split than this one."]}, "run_times": ["a search for a fragment's poses with the learned potential PET-MAD (69 atoms): 464 s on 16 vCPUs (AMD EPYC).", "a search for a step's saddles with the learned potential PET-MAD (69 atoms): 1,824 s on 16 vCPUs (Intel Xeon).", "rev-vdW-DF2 search for a saddle and its ends in our DFT code, with the learned potential PET-MAD choosing the steps (69 atoms): 1,131 s on 16 vCPUs (AMD EPYC).", "rev-vdW-DF2 relaxation of a slab in our DFT code (64 atoms): 27 s on 16 vCPUs (AMD EPYC).", "rev-vdW-DF2 single point on a slab in our DFT code, with a search for lower electronic states, 3 runs (64 to 69 atoms): 18 to 1,121 s each on 16 vCPUs (AMD EPYC, Intel Xeon).", "r²SCAN+rVV10 single point on a slab in our DFT code, with a search for lower electronic states, 2 runs (64 to 69 atoms): 101 to 291 s each on 16 vCPUs (AMD EPYC, Intel Xeon).", "optB88-vdW single point on a slab in our DFT code, with a search for lower electronic states, 2 runs (64 to 69 atoms): 40 to 140 s each on 16 vCPUs (AMD EPYC, Intel Xeon).", "RPBE single point on a slab in our DFT code, with a search for lower electronic states, 2 runs (64 to 69 atoms): 29 s each on 16 vCPUs (AMD EPYC).", "searches for saddles and their ends with a learned potential, and not DFT (69 atoms): 36 s on one shared H100.", "rev-vdW-DF2 force constants of an adsorbate by finite differences in our DFT code (69 atoms): 656 s on 16 vCPUs (Intel Xeon)."]}